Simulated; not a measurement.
{"formula": "Tl2YbP4O12", "space_group": "I-4", "property": "band gap", "method": {"name": "HSE06, without phonons or spin–orbit coupling, but for the values that name the coupling", "program": "dft", "known_error": "In our tests on two compounds of divalent ytterbium, HSE06's gap without spin–orbit coupling was 0.3 and 0.85 eV narrower than the measured one."}, "notes": ["HSE06's band edges were sought on its k-mesh, at points where the ground state's bands lie at or near their edges, and where its own levels pointed to a narrower gap. So a place that symmetry doesn't fix is usually taken from those bands, and is only rough.", "The change that spin–orbit coupling makes to the gap is from HSE06 made self-consistent with it.", "HSE06 puts ytterbium's filled 4f levels too high, so a gap that starts from them is too narrow, and far too narrow with the coupling.", "Coordinates of k are in the reciprocal axes of the conventional cell.", "The remaining notes are on the crystal's structure and ground state.", "r²SCAN binds trivalent Yb too weakly, by about 0.6 eV for each Yb atom beyond its usual error, and divalent YbCl₂ by 0.4, in our tests against measurement.", "r²SCAN puts ytterbium's filled 4f states too high, so the real gap may be much wider than r²SCAN's."], "values": {"band_gap_eV": 1.65, "gap_type": "indirect, but nearly direct", "valence_top_at": "Γ", "conduction_bottom_at": "near k = (0.78, 0, 0)", "least_direct_gap_eV": 1.67, "least_direct_gap_at": "near k = (0.78, 0, 0)", "band_gap_with_spin_orbit_eV": 0.73, "gap_type_with_spin_orbit": "direct, or nearly so", "least_direct_gap_with_spin_orbit_eV": 0.73}, "structure": {"cell": {"a": 7.545, "c": 9.939}, "sites": [["Tl", "4e", 0, 0, 0.1662], ["Yb", "2c", 0, 0.5, 0.25], ["P", "8g", 0.1577, 0.2141, 0.5295], ["O", "8g", 0.0485, 0.8112, 0.5709], ["O", "8g", 0.1216, 0.6765, 0.0514], ["O", "8g", 0.1862, 0.7399, 0.3438]], "relaxed_in": "r²SCAN", "starting_structure": "a guess, made by putting other elements into another crystal's structure, and relaxing or resizing it with learned potentials"}, "ground_state": {"method": "r²SCAN", "program": "dft", "energy_above_hull_meV_per_atom": 32, "band_gap_eV": 0.09, "band_gap_with_spin_orbit_eV": 0.0, "magnetic_order": "none"}, "run_times": {"this_property": ["HSE06 single point with band energies, 2 runs (19 atoms): 2.0 min (4×4×4 k-mesh, bands at 1 k-point) and 2.0 min (45 k-points, bands at 5 k-points) on 16 vCPUs (Intel Xeon).", "HSE06+SOC single point with band energies, 2 runs (19 atoms, 45 k-points): 6.2 min (bands at 1 k-point) and 20 min (bands at 9 k-points) on 32 vCPUs (Intel Xeon).", "Together these used 15 vCPU-hours."]}}